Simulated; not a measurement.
{"formula": "CaLa2Au6", "space_group": "P6/mmm", "property": "optical response and colour of a metal", "method": {"name": "r²SCAN", "program": "dft", "known_error": "In our tests on 21 metals, its reflectance near 633 nm missed the measured one by 4 percentage points in the median, but by 19 to 28 in copper, TiN and AuAl₂, and in an earlier test by 38 in VN."}, "notes": ["The spectrum is that of independent particles, without local fields or spin–orbit coupling. The free electrons' damping isn't calculated, but taken as 0.1 eV. The transitions between bands are smeared by 0.1 eV, and their lifetimes, which would smooth peaks and dips, are left out.", "A reflectance is a flat surface's at normal incidence, and the colour is that of its mirror reflection in daylight. They and ε are means over polarisations. The film is free-standing and has that mean ε, and the sunlight is AM1.5G. The sphere is far smaller than the wavelength, and a value for a range is a mean over photon energy.", "r²SCAN puts the filled d bands of Au too high, so any transitions from them begin too low, in a true metal by some tenths of an eV. r²SCAN misplaces the f levels of La, so the transitions from or to them are unreliable.", "The lowest plasmon is taken as the first energy at which ε₁ rises through zero with an ε₂ under 2, or under 5 if that zero is sharp. The strongest peak of energy loss can lie far higher. Over 8 eV ε₁ often grazes zero, so the plasmon can be many eV wide, and another zero could have counted. Its energy hasn't been tested against measurement."], "structure": {"cell": {"a": 8.214, "c": 3.673}, "sites": [["Ca", "1a", 0, 0, 0], ["La", "2c", "1/3", "2/3", 0], ["Au", "6k", 0.3316, 0, 0.5]], "relaxed_in": "r²SCAN", "starting_structure": "a calculated one from the Alexandria database"}, "values": {"unscreened_plasma_energy_of_free_electrons_eV": 4.59, "least_unscreened_plasma_energy_over_polarisations_eV": 3.8, "polarisation_of_plasmon_and_onset": "across c", "lowest_plasmon_eV": 11.25, "interband_onset_eV": null, "reflectance_percent": {"450 nm": 39, "550 nm": 50, "633 nm": 58, "650 nm": 59}, "permittivity_at_633_nm": {"ε1": -6.4, "ε2": 9.1}, "interband_ε2": {"0.5 eV": 53, "0.75 eV": 41, "1 eV": 25, "1.25 eV": 18, "1.5 eV": 16, "2 eV": 8.5, "3 eV": 5.3, "5 eV": 6.2}, "plasmonic_quality_−ε1/ε2_at_633_nm": 0.7, "colour_CIELAB": {"L*": 76, "a*": 0, "b*": 13, "C*": 13}, "sunlight_absorbed_by_an_opaque_piece_percent": 40, "daylight_through_a_10_nm_film_percent": 45, "width_of_hyperbolic_range_eV": 0.0, "absorption_of_a_small_sphere_in_water_um2_per_um3": {"400 to 700 nm": 30, "700 to 1350 nm": 7.0}, "mean_interband_ε2_from_800_to_2500_nm": 28}, "ground_state": {"method": "r²SCAN", "program": "dft", "energy_above_hull_meV_per_atom": 13, "magnetic_order": "none"}, "notes_on_the_results": {"notes": ["The free electrons' plasma energy is 4.59 eV (4.9 across c and 3.8 along c). The plasmon is given for light polarised across c, where the crystal conducts best. That polarisation's ε₁ first rises through zero at 2.89 eV, but with an ε₂ of 4.4 that is too damped to count as a plasmon. With such a loss a zero counts only if its width is under a fifth of its energy, and this one's width is 0.63 eV. The lowest zero that is sharp, or has little loss, is the plasmon at 11.25 eV.", "Up to 8 eV, the mean ε₂ of the transitions between bands has local peaks of 9.4 at 3.9 eV and 7.9 at 5.7 eV. For light polarised across c, the ε₂ of the transitions between bands is already over 1 at 0.3 eV, the lowest energy that is looked at, so no onset is given. A clear window, in which it stays under 1 just above the plasmon, is looked for only where the plasmon lies under 5 eV.", "At 633 nm, by axis, ε is −9.3 + 9.7i across c and −0.38 + 7.8i along c. Depending on the polarisation, it reflects 67% across c and 39% along c, a contrast of 28 points.", "Between 0.5 and 5 eV, a small sphere of it in water absorbs with its most prominent peak at 2.76 eV, where its cross-section for each volume is 45 μm² per μm³ and ε is −1.8 + 4.8i for the polarisation that absorbs most. By 5 eV that cross-section has risen further, to 68. The sphere's plasmon needs ε₁ near −3.5 and a small ε₂.", "From 6.53 eV to 7.44 eV, ε₁ is negative for one polarisation and positive for another, and that is the widest of several such stretches. But to count as hyperbolic it has to be larger in size than ε₂ in both, and no such range is 0.05 eV wide. Within that stretch it comes nearest at 6.88 eV, where ε is −1.6 + 3.1i across c and 0.56 + 3.6i along c."]}, "run_times": {"this_property": ["r²SCAN single point with independent-particle optics (9 atoms, 324 k-points, 166 bands, k·p interpolation between the k-points): 1.9 min on 4 vCPUs (AMD EPYC)."]}}